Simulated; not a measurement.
{"formula": "La2O3", "space_group": "P-3m1", "property": "point defect", "of": {"defect": "Zr on La's site"}, "method": {"name": "HSE06 supercell at one k-point, with the atoms relaxed from where r²SCAN left them after a search in PBEsol, and corrected for its size, with r²SCAN's changes of energy in a larger supercell of 120 atoms", "program": "VASP 6.6.1, with our DFT code for the band gap and the permittivities, and pydefect 0.10.1 for the correction", "known_error": "Twenty donors' levels were 0.13 eV from measured ones on average, but the eight deeper than 0.1 eV were 0.3 off and the worst 1.2; those tests had no larger supercell and no relaxation in the hybrid."}, "notes": ["Charges from +1 to −1 were calculated, in a supercell of 60 atoms whose images lie 10.0 Å apart. There, at one mean-value k-point, away from Γ, VASP relaxed ten defect structures with PBEsol, and then, with r²SCAN, the best at each charge that the defect held. A relaxation stops, often at its first step in the second functional, once it is predicted to gain under 4 meV more in the first or 8 meV in the second, and that gain is counted. One that runs out of steps may have up to 50 meV left. The size correction (after Kumagai and Oba) uses a static permittivity of 26 to 27 by axis.", "The remaining notes are on the crystal's structure and ground state.", "The gap in r²SCAN is typically 20 to 30% too narrow, by our tests."], "caution": "Some of these results are doubtful; see the notes after them.", "values": {"host_band_gap_eV": 5.28, "stable_charges": null, "transition_levels": [{"charges": "+1/-1", "above_valence_band_eV": null, "below_conduction_band_eV": null}]}, "structure": {"cell": {"a": 3.935, "c": 6.126}, "sites": [["La", "2d", "1/3", "2/3", 0.2461], ["O", "1a", 0, 0, 0], ["O", "2d", "1/3", "2/3", 0.6461]], "relaxed_in": "r²SCAN", "starting_structure": "a calculated one from the Materials Project"}, "ground_state": {"method": "r²SCAN", "program": "our DFT code", "energy_above_hull_meV_per_atom": 0, "magnetic_order": "none"}, "notes_on_the_results": {"notes": ["VASP then relaxed the perfect cell and three of the defect's structures in HSE06, on the same lattice. The perfect cell's atoms moved by up to 0.01 Å, which gained 0.01 eV, and the defect's structures were given the same moves beforehand. The valence-band top is the perfect cell's highest level, moved by r²SCAN's step from its k-point to the true top. The gap of 5.28 eV is HSE06's by our DFT code on r²SCAN's structure, less the 0.01 eV by which relaxing narrowed it at the cell's k-point.", "With r²SCAN, VASP also relaxed the states that are stable or nearly so in a larger supercell, of 120 atoms whose images lie 13.6 Å apart, and corrected them likewise. That changed their energies by −0.07 eV at +1 and −0.02 eV at −1. HSE06 wasn't run in that cell, and its energies at those charges are given the same changes.", "As the Fermi level rises through the gap, the defect's charge seems to go from +1 to −1. (+1/−1) isn't settled: at a charge of 0, not every starting structure settled in the search for a distortion that traps its electron. Whatever that state's energy, the charges +1 and −1 cross 4.76 eV above the valence-band top and 0.52 eV below the conduction-band bottom, so the donor level is at least that deep. The charge of −1 may not be stable at all, since the state at a charge of 0 may lie lower.", "Counting from the valence-band top, the study from r²SCAN's energies, in HSE06's gap of 5.29 eV on r²SCAN's structure, has (+1/−1) unsettled at 4.71 eV.", "At a charge of +1, it has 6 O at 2.04 to 2.21 Å, where La had 7 O at 2.36 to 2.73 Å (of which 1 O is now 3.19 Å away). At a charge of −1, it has 5 O at 2.06 to 2.30 Å, where La had 7 O at 2.36 to 2.73 Å (of which 2 O are now 3.41 Å away), and lies 0.5 Å off the site.", "The defect's own relaxation in HSE06 gained 0.02 eV at +1 and 0.02 eV at −1.", "Where Zr has a partly filled d or f shell, its levels are less sure, since its starting structures and spins are r²SCAN's, and a hybrid too can misplace such a shell. Much of the conduction-band bottom lies on La, whose 4f levels r²SCAN misplaces, so the defect's levels are less sure than usual. Not every starting structure settled in the search for a distortion that traps an electron at a charge of +1, so a lower state at a charge of 0 may have been missed.", "These further numbers aren't settled. A state at a charge of 0 isn't counted, since a carrier is held only weakly or loosely, and a distortion that wasn't calculated might trap it. If it is counted, then by HSE06's own states, at +1, 0 and −1, the metastable (+1/0) lies 0.46 eV below the conduction-band bottom, and the uncounted state at a charge of 0 misses being stable by 0.06 eV.", "Places off the site weren't searched at a charge of +1, and so small an ion may lie lower at one. Only the nearest neighbours are listed, so longer bonds may be left out.", "HSE06 often makes so wide a gap too narrow, by a few tenths of an eV or, in the widest, by over 2 eV, so levels may lie further from one edge or both than is given, and one just inside the true gap may be missed."]}, "run_times": {"this_property": ["Our DFT code, r²SCAN single point (5 atoms, 144 k-points): 5 s on 4 vCPUs (AMD EPYC).", "Our DFT code, HSE06 single point with band energies (5 atoms, 75 k-points, bands at 7 k-points): 27 s on 16 vCPUs (AMD EPYC).", "Our DFT code, r²SCAN single point with band energies (5 atoms, 288 k-points, bands at 4 k-points): 5 s on 4 vCPUs (AMD EPYC).", "Our DFT code, r²SCAN DFPT Γ-point phonons, permittivity and Born charges with their ground state (5 atoms, 144 k-points, further k-points of its own for the field's response): 17 s on 4 vCPUs (AMD EPYC).", "pydefect, finite-size charge corrections, 22 runs: 2 to 3 s each on 4 vCPUs, summing to 52 s.", "Its runs, timed or not, include those on the perfect crystal, and the semilocal search for the defect's structures."]}}